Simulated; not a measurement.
{"formula": "LaRu4P12", "space_group": "Im-3", "property": "relaxed structure and ground state", "method": {"name": "PBE0", "program": "dft", "in_general": "The crystal is relaxed with density functional theory in a plane-wave PAW code, using PBE0, a hybrid functional with a quarter of exact exchange, with spin. DFT starts from a learned potential's guess (PET-MAD or PET-OMat) where that lies near the starting structure, and from the starting structure too where the guess goes far. A few collinear magnetic orders are tried wherever a moment survives, and the relaxation keeps the starting symmetry unless such an order lowers it. All this is at 0 K, for perfectly ordered crystals, without zero-point energy, spin–orbit coupling, a Hubbard U or long-range dispersion forces. Here r²SCAN relaxes each crystal first and searches its magnetic orders. PBE0 then relaxes it again on a coarser k-mesh, and its energy is corrected to the usual mesh by the change that r²SCAN shows between the two. In HSE06, where we tested it, that leaves an error of about 2 meV per atom in an insulator, and up to 20 in a metal. Where both functionals give a crystal no moments and a gap of over 0.15 eV, and r²SCAN shows that the coarser mesh displaces its structure, that is corrected in the same way."}, "notes": ["PBE0 began from r²SCAN's result, and ran on a coarser k-mesh. Its energy is corrected to the usual mesh by the change that r²SCAN shows between the two, which in a metal leaves it uncertain by 5 to 20 meV per atom."], "values": {"volume_Å3_per_atom": 15.24, "density_g_per_cm3": 5.86, "formation_energy_eV_per_atom": -0.875, "band_gap_eV": 0.0, "magnetic_order": "ferromagnetic", "net_spin_moment_μB_per_formula_unit": 0.59, "largest_atomic_spin_moment_μB": 0.02}, "structure": {"cell": {"a": 8.031}, "sites": [["La", "2a", 0, 0, 0], ["Ru", "8c", 0.25, 0.25, 0.25], ["P", "24g", 0, 0.1437, 0.359]], "relaxed_in": "PBE0", "starting_structure": "a calculated one from the Materials Project", "before_relaxation": {"space_group": "Im-3", "cell": {"a": 8.08}, "sites": [["La", "2a", 0, 0, 0], ["Ru", "8c", 0.25, 0.25, 0.25], ["P", "24g", 0, 0.1437, 0.3586]]}}, "notes_on_the_results": {"notes": ["Relaxed LaRu₄P₁₂: space group Im-3, 17 atoms in the primitive cell, 15.24 Å³ per atom, 5.86 g/cm³", "Neighbours: La has 12 P at 3.11 Å and 8 Ru at 3.48 Å. Ru has 6 P at 2.35 Å and 2 La at 3.48 Å [RuP₆ octahedron, angles 82 to 98°]. P has 2 P at 2.26 and 2.31 Å, 2 Ru at 2.35 Å and 1 La at 3.11 Å.", "Formation energy: −0.875 eV per atom, from double hcp La (space group P6_3/mmc), hcp Ru (space group P6_3/mmc) and black P (space group Cmce; measured enthalpies usually start from red P or else from white P, which lies higher).", "Magnetism: ferromagnetic, with a net moment of 0.59 μB per formula unit (μ₀M = 0.027 T). It lies between the atoms. r²SCAN gives smaller moments or none. These came from a start with parallel high spins in PBE0, which ended 3 meV per atom below its run from r²SCAN's state, before any atom moved. Opposed spins of that size weren't tried, so they may lie lower.", "r²SCAN had relaxed the crystal to 15.54 Å³ per atom.", "Band gap (PBE0): none, so it is a metal."]}, "run_times": {"this_calculation": ["r²SCAN single point, 7 runs (17 atoms): from 4 s (4×4×4 k-mesh) to 9 s (7×7×7 k-mesh) on 4 vCPUs (AMD EPYC), summing to 46 s.", "r²SCAN single point (17 atoms, 7×7×7 k-mesh, spin-polarised): 6 s on 16 vCPUs (AMD EPYC).", "r²SCAN relaxation (17 atoms, 6×6×6 k-mesh, 4 steps): 9 s on 16 vCPUs (Intel Xeon).", "PBE0 single point, 3 runs (17 atoms, 4×4×4 k-mesh): from 78 s to 3.6 min (spin-polarised) on 16 vCPUs (AMD EPYC), summing to 8.2 min.", "PBE0 relaxation, 2 runs (17 atoms, 4×4×4 k-mesh, 5 steps): 2.9 min and 6.1 min (spin-polarised) on 16 vCPUs (AMD EPYC).", "Together these used 4.7 vCPU-hours."]}}